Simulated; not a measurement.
{"property": "capture of carriers at a defect's level", "host": "wurtzite ZnO", "formula": "ZnO", "space_group": "P6_3mc", "defect": "As on a site of O", "symbol": "As_O", "level": "(0/-1)", "series": ["Capture at the levels of As_O in wurtzite ZnO", "Capture at the (0/-1) level of As_O in wurtzite ZnO, alone and with a neighbouring defect", "Capture at the (0/-1) level of defects on a site of O in wurtzite ZnO", "Capture at the (0/-1) level of As on an anion's site, in several hosts"], "method": "Every value is calculated by DFT, and not measured, in our plane-wave PAW DFT code. Each is under its method's name: the screened hybrid HSE06; DD-r²SCAN, which is r²SCAN with a share of 1/ε∞ = 0.229 of unscreened exact exchange; the middle-range hybrid HISS; or plain r²SCAN, whose gap is too narrow. The cell has 140 sites, on r²SCAN's lattice, with one mean-value k-point and smooth cutoffs centred on 510 eV (HSE06 and HISS) and 540 eV (DD-r²SCAN and r²SCAN). Each charge's start came from a search of many sites, shapes and spins in r²SCAN and HSE06. HSE06 relaxed those starts. To find two states that a downhill path joins, one charge's structure is then given the other charge and relaxed. Each method relaxed both states at those spins, and followed each along the line through the minima, with closed shells kept unpolarised. Lower electronic states were searched for at both minima's structures, and not at the other points. The points take a looser SCF tolerance than the default, which moved a test's energy by under 0.2 meV. Where the carrier leaves its orbital on the defect, the difference of the two curves is extended as a straight line. Levels have Kumagai and Oba's correction (Phys. Rev. B 89, 195205), and count from that method's own band edges. The ions beyond the cell are added, as a second vibration that a point charge displaces, to the relaxation energies, Huang–Rhys factors, light, barriers and cross-sections. Cross-sections follow Alkauskas, Yan and Van de Walle (Phys. Rev. B 90, 075202), on each method's anharmonic curves. All take HSE06's electron–phonon coupling with the bands within 26 meV of the edge, uncorrected for the cell's charge, and a point charge's Sommerfeld factor at HSE06's harmonic mean mass. That analysis is by our own code. There is no spin–orbit coupling, dispersion term, vibrational entropy or narrowing of the gap by vibrations.", "lab_check": {"result": "This kind missed most of the marks that were set before it was compared with measurements. Only its levels passed. The figures are HSE06's, mostly for Si, Ge and GaN, and no gate oxide or silicon nitride was checked.", "levels": "Passed in HSE06 and DD-r²SCAN, and missed in the other two. 55 of 57 were found, and missed by 0.13 eV on average (10% of the gap), and by up to 0.67. DD-r²SCAN's missed by 0.13, HISS's by 0.18 and r²SCAN's by 0.28. Differences within a host missed by 0.14 eV, which is 90% of their mean size, though those over 0.2 eV had the right sign in 93% of pairs. The only three in oxides (Ga₂O₃ and ZnO) were all about 0.4 eV too shallow (34 to 71% of their depth). HSE06's gaps of GaN and AlN are 8% too narrow, and the other hybrids' 5 to 16% too wide. Oxides' gaps may be further off.", "relaxation_energies": "Missed. 20 were too large by 0.17 eV on average (53% of the measured mean), as an offset and not a factor, and the other hybrids' were larger still. In GaN about 0.07 eV of that comes from how the measured ones are defined. Changes within a host were good to 28%, and those over 0.1 eV had the right sign in 96% of pairs. Ten phonon energies were 37% too low, largely as they leave out the ions beyond the cell.", "light": "Missed. All 16 energies were too low, by 0.45 eV on average (17%; DD-r²SCAN's missed by 12% and HISS's by 11%) and by up to 1.3 in ZnO, though changes over 0.2 eV within a host all had the right sign. Ten widths in GaN were within 11% on average, but their order was unreliable.", "cross_sections": "Missed badly. 30 of 44 got a value. The 16 that release under three times their relaxation energy were off by a median factor of 10, and by up to 10⁵. The other 14 were off by a median factor of about 6,000, and by up to 10¹⁰ or more, nearly all too low, as were all 7 at attractive centres.", "barriers": "Missed. The cross-sections' own had a value for only 11, which missed by 0.02 eV on average, or as much as their size. Of the 16 classical barriers on the curves, 8 were under 0.1 eV, and the rest were 0.12 to 2.3 eV. So a high barrier or a small cross-section here doesn't show that the real capture is slow."}, "known_error": "A random sample, of 69 levels of 25 defects, was repeated in HSE06 in a cell about twice as large, at one k-point. In gaps over 2 eV the levels moved by 0.3% of the gap on average, the relaxation energies by 1.5% of their mean and the barriers by 5% of theirs. In narrower gaps those were 1.3%, 7% and 27%, the last mostly in a few cases. Cross-sections typically moved under twofold, but at worst by over 10⁵ (in Ge). By the later, fuller set of those repeats, about one in nine distances between the minima, and one in seven Huang–Rhys factors, moved by 10% or more. Searching 26 crossings in all coordinates changed their barriers by about 20% of their mean, and lowered 5 by over 0.1 eV. In a small cell, VASP's HSE06 repeated 172 sums of the two relaxation energies to 0.3% of their mean in the wider gaps, and to 0.5% in the narrower. In one more it ended in another electronic state, and was 55% higher. A barrier that rests on an extended curve is rough. Searching 47 defects again, with three times the random moves, found a state that was over 0.1 eV lower at 5 of their 154 stable charges (3%), all in oxides.", "definitions": "Q is the mass-weighted distance along the straight line from the higher charge's minimum (x = 0) to the lower's (x = 1). A charge's relaxation energy is its energy at the other's structure above its own minimum. Its phonon energy is from the cell's curvature along Q about that minimum, and its Huang–Rhys factor counts the phonons in its relaxation. A barrier on the curves is the least classical energy at which the two states meet, with the carrier at its band's edge. Tunnelling or a crossing off the line can make a real activation energy far lower, and a repulsive centre's field adds to it. Marcus's is (released − λ)²/4λ, for the mean relaxation energy λ, where the two are within twofold. A capture is inverted if it releases more than the final charge's relaxation energy. Light's energies are vertical ones, between the level and that band's edge. They're given where they lie in the gap and both charges keep the carrier on the defect, and don't show that it glows. A width is at half height, for a Gaussian. It takes one vibration along the line for all those in the cell, and so is narrower than they would give wherever soft and stiff ones both take part. A cross-section is for direct capture by many phonons alone, into one final structure, and is the coefficient over √(3kT/m), with the density-of-states mass. It leaves out capture through excited or hydrogen-like states, other vibrations, Auger capture and light, so a real one can be far larger. The carrier is taken to be in its band, though many oxides trap holes by themselves. A host's atom between the sites, with an empty site beside it, has sometimes just swung aside by about 1 Å, with its bonds whole. A small v is a vacancy.", "band_gap_eV": {"HSE06": 2.54, "DD-r²SCAN": 3.35, "HISS": 3.46, "r²SCAN": 1.26}, "level_above_valence_band_eV": {"HSE06": 1.97, "DD-r²SCAN": 2.43, "HISS": 2.51, "r²SCAN": 1.14}, "distance_between_the_minima_u½Å": {"HSE06": 2.59, "DD-r²SCAN": 2.39, "HISS": 2.21, "r²SCAN": 2.43}, "longest_move_of_an_atom_Å": {"HSE06": 0.13, "DD-r²SCAN": 0.11, "HISS": 0.12, "r²SCAN": 0.12}, "part_of_each_relaxation_energy_from_ions_beyond_the_cell_eV": 0.21, "states": [{"charge": 0, "net_spin_μB": 1, "structure_in_HSE06": "One As lies on a 4-fold site of O, with 4 Zn at 2.33 to 2.35 Å.", "relaxation_energy_eV": {"HSE06": 0.62, "DD-r²SCAN": 0.65, "HISS": 0.7, "r²SCAN": 0.51}, "phonon_energy_meV": {"HSE06": 23, "DD-r²SCAN": 25, "HISS": 29, "r²SCAN": 21}, "Huang_Rhys_factor": {"HSE06": 21.0, "DD-r²SCAN": 20.0, "HISS": 20.0, "r²SCAN": 17.0}}, {"charge": -1, "net_spin_μB": 0, "structure_in_HSE06": "One As lies on a 4-fold site of O, with 4 Zn at 2.28 to 2.29 Å.", "relaxation_energy_eV": {"HSE06": 0.63, "DD-r²SCAN": 0.66, "HISS": 0.73, "r²SCAN": 0.53}, "phonon_energy_meV": {"HSE06": 23, "DD-r²SCAN": 26, "HISS": 31, "r²SCAN": 22}, "Huang_Rhys_factor": {"HSE06": 21.0, "DD-r²SCAN": 20.0, "HISS": 20.0, "r²SCAN": 18.0}}], "electron_capture": {"reaction": "As_O(0) + e⁻ → As_O(-1)", "centre": "neutral", "energy_released_eV": {"HSE06": 0.57, "DD-r²SCAN": 0.92, "HISS": 0.95, "r²SCAN": 0.12}, "barrier_on_the_curves_eV": {"HSE06": 0.0, "DD-r²SCAN": 0.03, "HISS": 0.02, "r²SCAN": 0.08}, "Marcus's_barrier_eV": {"HSE06": 0.0, "DD-r²SCAN": 0.03, "HISS": 0.02, "r²SCAN": 0.08}, "emitted_light_eV": {"DD-r²SCAN": 0.26, "HISS": 0.23}, "absorbed_light_that_frees_the_carrier_eV": {"HSE06": 1.19, "DD-r²SCAN": 1.58, "HISS": 1.65, "r²SCAN": 0.63}, "doubts_on_the_cross_section": "The coupling along the line is very weak, as it is where symmetry forbids it, so other vibrations, or a band just past the edge, may carry the capture.", "direct_multiphonon_cross_section_at_300_K_cm²": {"HSE06": 2.3e-17, "DD-r²SCAN": 1.2e-17, "HISS": 1.2e-17, "r²SCAN": 6.8e-19}, "its_range_among_the_hybrids_in_decades": 0.3, "in_HSE06": {"coupling_eV_per_u½Å": 0.0017, "coupling_taken_at": "As_O(-1)", "Sommerfeld_factor_at_300_K": 1.0, "coefficient_at_300_K_cm³_per_s": 5.4e-10, "cross_section_cm²": {"150 K": 3.9e-17, "450 K": 1.6e-17}, "its_activation_energy_near_300_K_eV": -0.02}}, "hole_capture": {"reaction": "As_O(-1) + h⁺ → As_O(0)", "centre": "attractive", "energy_released_eV": {"HSE06": 1.97, "DD-r²SCAN": 2.43, "HISS": 2.51, "r²SCAN": 1.14}, "barrier_rests_on_an_extended_curve_in": "HSE06, DD-r²SCAN, HISS and r²SCAN", "Marcus's_barrier_eV": {"HSE06": 0.73, "DD-r²SCAN": 1.19, "HISS": 1.13, "r²SCAN": 0.19}, "emitted_light_eV": {"HSE06": 1.35, "DD-r²SCAN": 1.77, "HISS": 1.81, "r²SCAN": 0.63}, "its_width_at_0_K_eV": {"HSE06": 0.36, "DD-r²SCAN": 0.38, "HISS": 0.39, "r²SCAN": 0.34}, "absorbed_light_that_frees_the_carrier_eV": {"DD-r²SCAN": 3.09, "HISS": 3.23}, "doubts_on_the_cross_section": "In HSE06 the capture releases over three times its relaxation energy, where one vibration gives far too little, and other routes usually take over. An attractive centre often captures much faster through its hydrogen-like states.", "direct_multiphonon_cross_section_at_300_K_cm²": {"HSE06": 3.1e-21, "DD-r²SCAN": "under 1e-24", "HISS": "under 1e-24", "r²SCAN": 4.6e-16}, "in_HSE06": {"coupling_eV_per_u½Å": 0.012, "coupling_taken_at": "As_O(0)", "Sommerfeld_factor_at_300_K": 15.0, "coefficient_at_300_K_cm³_per_s": 2.8e-14, "cross_section_cm²": {"150 K": 2.3e-22, "450 K": 4.2e-20}, "its_activation_energy_near_300_K_eV": 0.15}}, "agreement_between_methods": {"the_level_lies": {"in the gap's upper half": "HSE06, DD-r²SCAN, HISS and r²SCAN"}, "the_lower_barrier_on_the_curves_is": {"the electron's": "HSE06, DD-r²SCAN, HISS and r²SCAN"}, "the_electron's_capture_is": {"not inverted": "HSE06 and r²SCAN", "inverted": "DD-r²SCAN and HISS"}, "the_hole's_capture_is": {"inverted": "HSE06, DD-r²SCAN, HISS and r²SCAN"}, "range_of_λ_among_the_hybrids_as_percent_of_its_mean": 13}, "atoms_in_HSE06": {"orbital_that_takes_the_carrier": "By Löwdin's projections at x = 0.5 and one k-point, which can make like atoms differ, it has 62% on As1 (mostly p), and 2% on the half of the atoms that is furthest from the defect.", "bonds_and_near_distances_that_change_most_Å_from_0_to_-1": ["Zn3–As1 2.346 → 2.284", "Zn4–As1 2.346 → 2.285", "Zn3–O2 1.939 → 1.991", "Zn2–As1 2.343 → 2.294", "O3–Zn4 1.944 → 1.993", "Zn1–As1 2.332 → 2.284"], "columns": "atom | place at x = 0, in Å from the defect's middle | move to x = 1, in Å | moments at x = 0 and 1, in μB | Bader charges likewise", "nearest_atoms": ["As1 | 0.00 0.00 0.00 | 0.00 0.00 0.04 | 0.50 0.00 | -0.69 -0.98", "Zn1 | 0.07 -2.20 0.78 | -0.07 0.04 0.02 | 0.05 0.00 | 1.12 1.07", "Zn2 | -0.08 -0.03 -2.34 | 0.09 0.04 0.08 | 0.04 0.00 | 1.15 1.09", "Zn3 | -1.87 1.19 0.78 | 0.01 -0.10 0.02 | 0.07 0.00 | 1.13 1.07", "Zn4 | 1.87 1.10 0.89 | -0.01 -0.02 -0.09 | 0.06 0.00 | 1.13 1.07", "O1 | 1.61 0.95 -2.64 | 0.07 0.04 -0.07 | 0.05 0.00 | -1.29 -1.31", "O2 | -1.70 2.97 0.05 | -0.01 -0.04 0.03 | 0.00 0.00 | -1.30 -1.31", "O3 | 1.69 0.99 2.82 | 0.01 0.00 -0.04 | 0.00 0.00 | -1.31 -1.31"]}, "curves_in_HSE06": {"columns": "x | Q in u½Å | the cell's energy in eV above its own minimum, of As_O(0) | of As_O(-1). Brackets mark a point that the curve leaves out, as one charge's electrons are changing their state there or before it, and a dash one that wasn't obtained.", "points": ["-2.55 | -6.59 | 2.589 | (4.283)", "-1.86 | -4.80 | 1.395 | (3.058)", "-1.21 | -3.13 | 0.598 | 1.951", "-0.58 | -1.51 | 0.139 | 1.034", "0.00 | 0.00 | 0.000 | 0.421", "0.25 | 0.65 | 0.026 | 0.239", "0.50 | 1.29 | 0.103 | 0.107", "0.75 | 1.94 | 0.232 | 0.027", "1.00 | 2.59 | 0.412 | 0.000", "1.57 | 4.07 | (0.870) | 0.143", "2.17 | 5.61 | – | 0.603", "2.78 | 7.19 | – | 1.401", "3.42 | 8.84 | – | 2.599"]}, "host_crystal": {"primitive_cell_Å": ["3.2354 0.0000 0.0000", "-1.6177 2.8020 0.0000", "0.0000 0.0000 5.2115"], "supercell_matrix": [[2, 4, -1], [1, -3, -1], [-4, -3, -1]], "nearest_image_Å": 12.4, "means_over_directions_in_r²SCAN": {"optical_permittivity": 4.36, "static_permittivity": 9.08, "mean_longitudinal_optical_phonon_meV": 70}, "masses_of_one_band_and_valley_in_HSE06": {"electron": {"density_of_states": 0.25, "harmonic_mean": 0.25}, "hole": {"density_of_states": 1.7, "harmonic_mean": 0.7}}}, "run_times": ["HSE06 relaxation and search for lower electronic states in our DFT code, 3 runs (140 atoms): 18 to 28 s each on one H100.", "HSE06 in our DFT code: both charges' relaxations, the points of both curves, and the searches for lower electronic states (140 atoms): 167 s on one H100.", "HSE06 relaxation of the perfect supercell, and band edges in the primitive cell, in our DFT code (140 atoms): 13 s on one H200.", "HSE06 electron–phonon couplings with the band edges in our DFT code (140 atoms): 109 s on one H100.", "DD-r²SCAN in our DFT code: both charges' relaxations, the points of both curves, and the searches for lower electronic states (140 atoms): 246 s on one H100.", "DD-r²SCAN relaxation of the perfect supercell, and band edges in the primitive cell, in our DFT code (140 atoms): 17 s on one H200.", "HISS in our DFT code: both charges' relaxations, the points of both curves, and the searches for lower electronic states (140 atoms): 249 s on one H100.", "HISS relaxation of the perfect supercell, and band edges in the primitive cell, in our DFT code (140 atoms): 26 s on one H200.", "r²SCAN in our DFT code: both charges' relaxations, the points of both curves, and the searches for lower electronic states (140 atoms): 652 s on 32 vCPUs (AMD EPYC 9755).", "r²SCAN relaxation of the perfect supercell, and band edges in the primitive cell, in our DFT code (140 atoms): 12 s on 32 vCPUs (AMD EPYC)."]}